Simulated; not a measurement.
{"material": "amorphous La₀.₆Al₀.₄O₁.₅ on Ge", "family": "amorphous insulators on silicon, germanium and other cubic channels", "design": {"channel": "Ge", "host": "La", "guest": "Al", "share": 0.4, "nitrogen": 0}, "what": "one cell of amorphous La₀.₆Al₀.₄O₁.₅", "formula": "Al16La24O60", "method": "Quenched from the melt with the learned potential PET-MAD, which also gave the vibrations, and relaxed with its cell in r²SCAN (our DFT code). The gap with vibrations is from one snapshot, so its difference from the gap at rest is noisy. A gap is at Γ. It passes over one filled level for every 20 anions, and up to as many empty ones that are spread over fewer than ten atoms. The optical permittivity is from r²SCAN in VASP.", "check_against_measurements": {"summary": "This method failed its check, against internal photoemission from one group on 12 channels and photoemission from seven groups on silicon. Between channels, a change in the insulator's conduction edge over the channel's valence edge was 0.68 eV off (root mean square), where 0.5 was allowed and predicting no change gives 0.70. A change of insulator was 0.69 eV off for electrons, against 0.64, and 0.87 for holes, against 0.92. Without silica, both were about twice as far off as predicting no change. Against internal photoemission, the conduction edges of insulators other than silica lay 0.5 eV too low on silicon, on average, and 0.5 eV too high on germanium. Barriers for holes were 0.7 eV too high on average, and Al₂O₃'s and HfO₂'s on silicon 0.9 to 2.3 eV too high. Nine of the alloy channels weren't compared, SiGe among them. The channel's gap, which the barrier for electrons subtracts, is unchecked, as are the density, the permittivity and the bonds.", "properties": {}}, "caveats": ["By our own rule, a cell is partly crystallised if its cations' strongest Bragg peak is over half a perfect crystal's. Glassy ones have 0.15 to 0.4 of it, and some lie between.", "The hybrid's gaps of these glasses can miss those of real films by about 2 eV either way. Silica's is 9.9 eV against a measured 8.9 (Afanas'ev and Stesmans, 2000)."], "quench_ps": 13.8, "partly_crystallised": false, "density_g_cm3": 5.002, "optical_permittivity_zz": 3.471, "gap_ev": {"r2scan": 3.957, "hse06": 4.967, "dielectric_dependent_pbe0": 6.034, "dielectric_dependent_pbe0_with_vibrations": 5.939}, "cations": {"Al": {"anions_around": 4.125, "median_bond_angstrom": 1.767}, "La": {"anions_around": 6.833, "median_bond_angstrom": 2.504}}, "largest_force_left_ev_angstrom": 0.023, "structure_from_learned_potential": {"lattice_angstrom": [[11.561, 0.0, 0.0], [0.0, 11.561, 0.0], [0.0, 0.0, 11.561]], "sites_fractional": [["La", 0.1235, 0.2363, 0.2213], ["La", 0.286, 0.3404, 0.799], ["O", 0.2499, 0.4538, 0.5763], ["Al", 0.6364, 0.1218, 0.7019], ["Al", 0.7748, 0.4994, 0.928], ["O", 0.0637, 0.0787, 0.3553], ["La", 0.5905, 0.8428, 0.7355], ["Al", 0.2039, 0.9916, 0.1192], ["O", 0.1756, 0.4678, 0.9375], ["O", 0.5562, 0.3881, 0.3096], ["La", 0.3326, 0.7495, 0.1835], ["O", 0.0064, 0.4138, 0.6055], ["La", 0.3853, 0.6314, 0.6096], ["Al", 0.8912, 0.3656, 0.1296], ["O", 0.4626, 0.9219, 0.2454], ["O", 0.2893, 0.9948, 0.4104], ["O", 0.1643, 0.8922, 0.2287], ["La", 0.4479, 0.2881, 0.146], ["O", 0.094, 0.2505, 0.7586], ["O", 0.7449, 0.2028, 0.3587], ["Al", 0.1165, 0.5168, 0.6119], ["La", 0.4273, 0.047, 0.9272], ["La", 0.9326, 0.6972, 0.7835], ["O", 0.3713, 0.6367, 0.3537], ["O", 0.2958, 0.1018, 0.1791], ["O", 0.5194, 0.515, 0.52], ["O", 0.9119, 0.7454, 0.5865], ["O", 0.8676, 0.8198, 0.1684], ["La", 0.9116, 0.4674, 0.4267], ["O", 0.0825, 0.8509, 0.4562], ["La", 0.9362, 0.9692, 0.5711], ["O", 0.8318, 0.5106, 0.785], ["Al", 0.8219, 0.7923, 0.3152], ["O", 0.9139, 0.2172, 0.1523], ["Al", 0.3782, 0.0394, 0.2947], ["La", 0.6473, 0.4724, 0.6732], ["La", 0.6712, 0.8113, 0.0839], ["La", 0.9804, 0.6614, 0.1128], ["O", 0.796, 0.6341, 0.9979], ["Al", 0.1501, 0.9522, 0.3696], ["O", 0.1111, 0.6107, 0.7295], ["O", 0.7409, 0.0047, 0.6974], ["La", 0.7404, 0.1635, 0.0095], ["La", 0.9212, 0.0213, 0.2079], ["Al", 0.7632, 0.2277, 0.5073], ["La", 0.6336, 0.0101, 0.3407], ["O", 0.6487, 0.2689, 0.1431], ["O", 0.1784, 0.6034, 0.1715], ["O", 0.6299, 0.1691, 0.5579], ["O", 0.5418, 0.1963, 0.9663], ["O", 0.5593, 0.6426, 0.7392], ["O", 0.9461, 0.905, 0.7795], ["O", 0.4809, 0.1434, 0.3347], ["O", 0.3152, 0.1971, 0.612], ["O", 0.0578, 0.6792, 0.9378], ["O", 0.805, 0.4216, 0.2471], ["O", 0.8375, 0.3743, 0.9878], ["La", 0.907, 0.3063, 0.7552], ["Al", 0.552, 0.321, 0.8709], ["O", 0.0234, 0.4398, 0.1318], ["O", 0.4891, 0.3498, 0.7305], ["La", 0.4724, 0.5862, 0.927], ["O", 0.278, 0.158, 0.8951], ["O", 0.4474, 0.8258, 0.6047], ["O", 0.0564, 0.3554, 0.37], ["O", 0.6815, 0.2371, 0.7951], ["La", 0.5607, 0.591, 0.3274], ["La", 0.322, 0.9924, 0.6193], ["O", 0.5103, 0.0417, 0.7399], ["O", 0.9183, 0.6803, 0.3513], ["O", 0.8903, 0.1791, 0.5749], ["O", 0.8347, 0.9284, 0.383], ["O", 0.0902, 0.5967, 0.4818], ["O", 0.2947, 0.9113, 0.0325], ["O", 0.4735, 0.8261, 0.902], ["O", 0.5115, 0.6629, 0.1277], ["O", 0.6763, 0.7629, 0.2983], ["O", 0.0806, 0.057, 0.0689], ["Al", 0.0074, 0.7228, 0.4716], ["La", 0.1034, 0.063, 0.8433], ["O", 0.2841, 0.2959, 0.3817], ["O", 0.3249, 0.5638, 0.7883], ["O", 0.7154, 0.0088, 0.161], ["O", 0.2576, 0.3796, 0.1603], ["Al", 0.1877, 0.6048, 0.8691], ["O", 0.1159, 0.0419, 0.6264], ["Al", 0.1671, 0.4746, 0.086], ["Al", 0.3185, 0.8243, 0.9092], ["La", 0.1267, 0.233, 0.5399], ["Al", 0.6914, 0.3199, 0.2754], ["O", 0.43, 0.3859, 0.9585], ["O", 0.6342, 0.4532, 0.8945], ["O", 0.2639, 0.9124, 0.8008], ["O", 0.7266, 0.9258, 0.9198], ["Al", 0.8276, 0.9864, 0.8241], ["O", 0.2849, 0.6895, 0.9629], ["O", 0.8927, 0.1172, 0.8682], ["La", 0.2304, 0.4862, 0.3552], ["La", 0.4476, 0.2917, 0.4963], ["O", 0.7613, 0.379, 0.5291]]}, "structure_after_r2scan": {"lattice_angstrom": [[11.745, -0.179, 0.048], [-0.179, 11.56, 0.06], [0.048, 0.06, 11.557]], "sites_fractional": [["La", 0.124, 0.2333, 0.2251], ["La", 0.2823, 0.3462, 0.8027], ["O", 0.2427, 0.4591, 0.5759], ["Al", 0.6347, 0.1303, 0.7113], ["Al", 0.7764, 0.497, 0.9329], ["O", 0.0633, 0.0721, 0.3487], ["La", 0.585, 0.8482, 0.7334], ["Al", 0.2103, 0.9918, 0.1209], ["O", 0.1732, 0.473, 0.9383], ["O", 0.5607, 0.388, 0.2924], ["La", 0.3415, 0.7539, 0.1829], ["O", 0.0079, 0.4129, 0.6048], ["La", 0.3912, 0.629, 0.6043], ["Al", 0.8973, 0.3632, 0.1294], ["O", 0.4613, 0.9294, 0.2455], ["O", 0.2832, 0.9888, 0.4135], ["O", 0.1676, 0.8883, 0.2271], ["La", 0.4391, 0.2878, 0.1528], ["O", 0.0892, 0.2514, 0.7622], ["O", 0.7468, 0.2128, 0.3721], ["Al", 0.1127, 0.5227, 0.6116], ["La", 0.4215, 0.0565, 0.9257], ["La", 0.9273, 0.7064, 0.7878], ["O", 0.3759, 0.6363, 0.3527], ["O", 0.2992, 0.1028, 0.1864], ["O", 0.5256, 0.5091, 0.5165], ["O", 0.9077, 0.746, 0.5899], ["O", 0.8775, 0.8138, 0.1663], ["La", 0.9138, 0.46, 0.4215], ["O", 0.073, 0.85, 0.4534], ["La", 0.9379, 0.9736, 0.5604], ["O", 0.8298, 0.5112, 0.789], ["Al", 0.8209, 0.7902, 0.3112], ["O", 0.9167, 0.2149, 0.1509], ["Al", 0.3775, 0.0382, 0.3045], ["La", 0.6467, 0.473, 0.6778], ["La", 0.6888, 0.7897, 0.0688], ["La", 0.9909, 0.6621, 0.1143], ["O", 0.8083, 0.6244, 0.0092], ["Al", 0.1472, 0.9481, 0.3662], ["O", 0.1056, 0.6126, 0.7303], ["O", 0.7334, 0.014, 0.7102], ["La", 0.7394, 0.1747, 0.0059], ["La", 0.9279, 0.0134, 0.1888], ["Al", 0.7628, 0.2335, 0.519], ["La", 0.6386, 0.0316, 0.2992], ["O", 0.6378, 0.211, 0.1757], ["O", 0.185, 0.604, 0.1728], ["O", 0.6279, 0.1891, 0.5728], ["O", 0.5379, 0.2071, 0.9768], ["O", 0.5577, 0.6442, 0.7349], ["O", 0.9531, 0.9166, 0.762], ["O", 0.4771, 0.1402, 0.3541], ["O", 0.315, 0.2033, 0.6164], ["O", 0.0607, 0.6875, 0.9358], ["O", 0.8024, 0.4122, 0.2385], ["O", 0.836, 0.3704, 0.9908], ["La", 0.9067, 0.3126, 0.7511], ["Al", 0.5462, 0.3304, 0.8814], ["O", 0.0252, 0.4427, 0.1335], ["O", 0.4862, 0.3583, 0.7419], ["La", 0.4652, 0.5896, 0.9229], ["O", 0.275, 0.164, 0.896], ["O", 0.4334, 0.8266, 0.6097], ["O", 0.0595, 0.3521, 0.3702], ["O", 0.6799, 0.2462, 0.8042], ["La", 0.5616, 0.5892, 0.3198], ["La", 0.3186, 0.9945, 0.6211], ["O", 0.5077, 0.0482, 0.7432], ["O", 0.9088, 0.6768, 0.3566], ["O", 0.887, 0.1797, 0.5823], ["O", 0.8274, 0.9304, 0.3701], ["O", 0.0832, 0.5979, 0.4798], ["O", 0.3, 0.9145, 0.0345], ["O", 0.4722, 0.8346, 0.9005], ["O", 0.5098, 0.6621, 0.1205], ["O", 0.6811, 0.75, 0.2834], ["O", 0.0906, 0.0548, 0.0672], ["Al", 0.9985, 0.7204, 0.4738], ["La", 0.0989, 0.0639, 0.8421], ["O", 0.29, 0.302, 0.3796], ["O", 0.3192, 0.5685, 0.785], ["O", 0.7271, 0.9934, 0.1199], ["O", 0.2546, 0.3793, 0.1597], ["Al", 0.1841, 0.6103, 0.8665], ["O", 0.1172, 0.0467, 0.6199], ["Al", 0.1692, 0.4763, 0.0871], ["Al", 0.3193, 0.8298, 0.909], ["La", 0.1314, 0.2388, 0.5448], ["Al", 0.6895, 0.3118, 0.2742], ["O", 0.4248, 0.3912, 0.9661], ["O", 0.6331, 0.4589, 0.9074], ["O", 0.2616, 0.921, 0.8059], ["O", 0.753, 0.8517, 0.8812], ["Al", 0.8288, 0.9723, 0.8204], ["O", 0.2847, 0.6932, 0.9596], ["O", 0.8839, 0.096, 0.8899], ["La", 0.2302, 0.4895, 0.3565], ["La", 0.4497, 0.2915, 0.4984], ["O", 0.7739, 0.3845, 0.5456]]}, "run_times": ["r²SCAN and HSE06 on the channel's crystal in our DFT code (8 atoms): 44 s on 16 vCPUs (Intel Xeon).", "melt, quench and vibrations of the glass with PET-MAD, 6 runs (100 atoms): 806 to 864 s each on 4 vCPUs (Intel Xeon).", "r²SCAN relaxation of the glass in our DFT code, 6 runs (100 atoms): 93 to 363 s each on 16 vCPUs (AMD EPYC, Intel Xeon).", "levels of the glass in our DFT code, once with HSE06 and twice with dielectric-dependent PBE0, 6 runs (100 atoms): 216 to 385 s each on 16 vCPUs (AMD EPYC).", "melt and quench of the insulator on the channel with PET-MAD, 10 runs (229 atoms): 502 to 1,513 s each on 16 vCPUs (AMD EPYC, Intel Xeon).", "r²SCAN relaxation of the stack in our DFT code, 10 runs (229 atoms): 319 to 1,309 s each on 16 vCPUs (AMD EPYC, Intel Xeon)."]}